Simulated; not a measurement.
{"material": "amorphous Al₄₅Si₃₀Y₂₅ oxynitride with 12% N", "nominal_atomic_percent": {"Al": 17.6, "N": 7.31, "O": 53.58, "Si": 11.73, "Y": 9.78}, "how_its_cells_were_made": "The learned potential PET-MAD-S 1.6 cooled 6 melts of about 100 atoms (starting temperature 3700 to 4500 K) at 81 to 99 K/ps, with its pressure corrected to DFT's, to 45% of their starting temperature, and then to 300 K in a few ps. VASP, in r²SCAN+rVV10 without spin, then relaxed each glass's atoms and volume at 0 K. Springs kept the hot anions from pairing. So fast a quench leaves more disorder than a real glass has, and the composition may really crystallise or unmix.", "cells": 6, "density": {"method": "The volume that VASP's r²SCAN+rVV10 gave after the learned potential's quench.", "known_error": "It was 4% from the measured density (root mean square) in 45 oxide glasses and dense films.", "g_per_cm3": 3.58}, "thermal_conductivity": {"method": "Calculated by the harmonic theory of Allen and Feldman, in r²SCAN+rVV10 without spin, by our plane-wave PAW DFT code. That relaxed each cell's atoms again at its volume, to 0.003 eV/Å, and found its force constants by perturbation theory, at 500 eV and Γ. They were interpolated to 4×4×4 wavevectors, with the long-ranged forces of the Born charges. A mode's diffusivity sums its couplings to the others by the heat flux, and we gave that sum's delta function a Gaussian's standard deviation of 1.4 meV, which is four spacings of the lower half of the modes. The modes have Bose–Einstein statistics, and the structure is frozen at every temperature. Anharmonicity, the long free paths of sound waves, any electrons' heat and a film's interfaces are left out.", "known_error": "It usually reads low, and it failed its check on films. For about 55 bulk oxide glasses at room temperature, it gave a median 0.8 of the measured value, and 0.65 to 1.1 for eight in ten. About a quarter of those were measured as diffusivities, which we multiplied by our own heat capacities. For 19 oxide and nitride films the median was 0.8 too, but that range was 0.5 to 1.6, and it predicted the changes between one laboratory's films no better than assuming none. In–Zn and In–Ga–Zn oxides read 0.45 to 0.75, and no oxide of Hf or Zr could be checked. Other temperatures are nearly unchecked, and the cold values can be much lower still, as Si₃N₄'s was at 100 K.", "numerical_tests": "In tests on three to fourteen oxide cells each, other k-points, a higher cutoff or HSE06 moved the value at 300 K by under 2%. Twice the atoms moved Al₂O₃'s by 2%, and SiO₂'s by −1 ± 8%. VASP's force constants, with our own sum, agreed within 3% in two cells.", "at_300_k_w_per_m_k": 0.976, "its_standard_error_over_the_cells": 0.02, "by_cell_at_300_k_w_per_m_k": {"1": 0.891, "2": 0.953, "3": 0.963, "4": 1.07, "5": 0.991, "6": 0.993}, "thermal_diffusivity_at_300_k_mm2_per_s": 0.439, "by_temperature_w_per_m_k": {"100 K": 0.439, "150 K": 0.641, "200 K": 0.789, "250 K": 0.897, "300 K": 0.976, "400 K": 1.08, "500 K": 1.14, "600 K": 1.18}}, "minimum_thermal_conductivity": {"method": "Cahill and Pohl's formula, for comparison, with the speeds of sound from Voigt's averages of VASP's r²SCAN+rVV10 elastic constants. For those a learned potential proposed how the ions follow a strain.", "known_error": "For about 75 oxides and nitrides, the value at 300 K was a median 1.0 times the measured one, and 0.7 to 1.6 for eight in ten. Such cells' Young's moduli average about a fifth under the measured ones, so the speeds are probably a tenth low.", "longitudinal_and_transverse_speeds_km_per_s": [6.83, 3.67], "at_300_k_w_per_m_k": 1.2, "at_high_temperature_w_per_m_k": 1.5}, "thermodynamics": {"method": "Our harmonic sums over the same r²SCAN+rVV10 modes of our DFT code, at constant volume.", "known_error": "They weren't checked against measurements. They leave out anharmonicity, expansion, the glass transition and the configurational entropy.", "heat_capacity_j_per_g_k": {"100 K": 0.213, "150 K": 0.346, "200 K": 0.458, "250 K": 0.549, "300 K": 0.621, "400 K": 0.723, "500 K": 0.787, "600 K": 0.828}, "vibrational_entropy_at_300_k_j_per_k_and_mole_of_atoms": 15.1, "zero_point_energy_mev_per_atom": 88.6}, "vibrations": {"method": "Our sums over the same harmonic r²SCAN+rVV10 modes and Allen–Feldman diffusivities of our DFT code, with the cells pooled. A participation ratio is 1 where all atoms share a mode's energy equally.", "known_error": "They weren't checked against measurements. In four cells of various glasses, VASP's wavenumbers agreed within about 5 cm⁻¹ (root mean square). So small a cell describes the lowest band poorly, and overstates a localised mode's participation ratio.", "columns": ["per cent of the modes", "their mean diffusivity in mm²/s", "per cent of the conductivity at 300 K", "their mean participation ratio at Γ", "per cent of the infrared intensity at Γ, by the Born charges of every cell"], "by_wavenumber_per_cm": {"0 to 100": [4.7, 0.839, 13.4, 0.2, 0.7], "100 to 200": [13.7, 0.573, 25.9, 0.33, 3.5], "200 to 300": [14.5, 0.473, 21.1, 0.47, 5.8], "300 to 400": [13.8, 0.416, 15.8, 0.46, 8.3], "400 to 500": [12.1, 0.359, 10.4, 0.43, 11.5], "500 to 600": [9.7, 0.313, 6.1, 0.37, 10.2], "600 to 700": [8.3, 0.248, 3.4, 0.28, 11.6], "700 to 800": [6.3, 0.174, 1.4, 0.18, 11.9], "800 to 900": [6.6, 0.167, 1.1, 0.14, 15.9], "900 to 1000": [6.5, 0.195, 1.0, 0.14, 12.2], "1000 to 1100": [3.2, 0.198, 0.4, 0.09, 6.3], "1100 to 1200": [0.7, 0.061, 0.0, 0.03, 1.6], "1200 to 1300": [0.1, 0.046, 0.0, 0.02, 0.4]}}, "dielectric_response": {"method": "Perturbation theory in r²SCAN+rVV10 by our DFT code, on a shifted 2×2×2 mesh, with the ions' part from the harmonic modes at Γ. One soft mode can dominate that part in a cell, so these are medians over every cell.", "known_error": "These weren't themselves checked against measurements. In 356 oxide cells both constants were a median 2% above those of a method in VASP, whose static constant erred by about 25% against measured oxides. That one was 1.6 to 1.8 times too high for five of nine films with much La or Zr, and only 0.4 to 0.6 of the four highest measured constants, those of Nb₂O₅, SrTa₂O₆, LaLuO₃ and a bismuth borate.", "electronic_dielectric_constant": 3.13, "static_dielectric_constant": 10.4, "mean_born_charges_e": {"Al": 2.74, "N": -2.24, "O": -1.96, "Si": 3.17, "Y": 3.65}}, "run_times": ["r²SCAN+rVV10 relaxation, perturbation theory with a field and Allen–Feldman sums in our DFT code, 6 runs (97 to 102 atoms): 359 to 467 s each on 16 vCPUs (AMD EPYC)."]}